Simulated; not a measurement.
{"step": "CH2C(O)CHCHCHCH* → CHCHCHCHC(CH)O* + H*", "face": "Ir(211)", "about": "Part of a network of reactions for the thermal atomic layer deposition of Ir on itself. The slab was cut from the crystal at rev-vdW-DF2's lattice (a = 3.859 Å), and is 8.5 Å thick, with its lowest 50% of atoms held. It has (111) terraces three atoms wide, between (100) steps. In rev-vdW-DF2's tests of this slab with Cl, CO and an adatom, a finer k-mesh than the energies' moved an energy of adsorption by up to 0.008 eV (0.4%), a wider cell (where the site was the same) by 0.009 eV (0.5%), and more held layers by 0.02 eV (1.2%), where the percentages are of those energies' mean size.", "method": "Plane-wave PAW DFT in our DFT code. rev-vdW-DF2 made the structures and vibrations, from starts that learned potentials proposed, and r²SCAN+rVV10, optB88-vdW and RPBE are single points on those structures. optB88-vdW is close kin to rev-vdW-DF2, so their agreement shows little, and RPBE has no dispersion, so it binds large fragments too weakly. A star marks what is adsorbed. Each fragment is alone in its cell on a clean face, where a film that grows is crowded and rough. Energies are electronic, with no zero-point energy unless they say so. The slab is Ir72, with its lowest 36 atoms held, in a cell of 1.09 nm² by 25 Å, with a dipole correction. Its k-mesh is 2×2 shifted for structures and 3×3 shifted for energies, which are extrapolated from a Gaussian smearing of 0.2 eV. Each energy had a search for lower electronic states. rev-vdW-DF2's also tested for a magnet, and the other methods have spin only where it found one. Wavenumbers are with the slab held still, so by the reduced mass the stretch of a bond to one of its atoms is too low, by up to about half where that atom is much the lighter. Reactants and products are each at their lowest found, and apart, from runs that aren't among those timed here. Atoms count as bonded within 1.22 times the sum of their covalent radii plus 0.1 Å, and hollows of different stacking aren't told apart.", "search": "The learned potential PET-MAD began 18 scans and 40 guesses with the bonds half made, and refined the lowest, which it also tried at 24 other places. Another learned potential climbed from 32 copies of the lowest tops. DFT tried 1 of the lowest paths, and a lower one may exist. Moves between sites and conformers are taken to be faster than the step. One calculator jumped between all these structures, which is the likely cause of any warning on its trajectory's energy.", "known_errors": ["Against 15 barriers of small molecules on Ru, Rh, Ir and NiAl, derived from measurements (three are those of functionals that match molecular beams, one of them RPBE), the mean absolute error was 0.41 eV (46% of the mean size) in rev-vdW-DF2, 0.50 (55%) in r²SCAN+rVV10, 0.35 (39%) in optB88-vdW and 0.16 (18%) in RPBE. On average rev-vdW-DF2 put the 7 from the gas 0.56 eV (77%) too low, the 5 splittings on the surface 0.29 eV (31%) too low and the 3 recombinations 0.28 eV (22%) too high. In rev-vdW-DF2, 29 differences between them of over 0.2 eV (0.87 on average) were 58% off, and 86% had the right sign. So rev-vdW-DF2 missed our pass mark (0.2 eV and 25%, with differences under 50% off and 85% right in sign). RPBE met it. Trends between faces are barely tested. No measured case had a halogen, a precursor or a large ligand, or was on Mo or a silicide.", "A random 162 steps were searched again on PET-MAD alone, about three times as hard and from another seed. In rev-vdW-DF2 its top was over 0.1 eV lower (about 14% of a typical barrier) in 24, and that much higher in 11. Only 10 of the lower ones were converged saddles that lead to the products, and those were at most 0.5 eV lower.", "As a test of the program alone, VASP made r²SCAN+rVV10 single points on the same structures for 1099 steps of smaller fragments without spin. Its barriers differed from our DFT code's by a mean 0.004 eV (0.6% of their mean size), and by at most 0.03."], "outcome": "The top is a saddle that was converged on DFT's forces, with a negative curvature along its mode. DFT relaxations from its two sides gave the structures before and after it. Those could stop at 0.05 eV/Å, so either may be a shelf and no true minimum.", "top_above_the_reactants_eV": {"rev-vdW-DF2": 0.63, "r²SCAN+rVV10": 0.56, "optB88-vdW": 0.74, "RPBE": 0.8, "range": "0.24 eV, 35% of their mean size (0.18 eV without RPBE)"}, "reaction_energy_eV": {"rev-vdW-DF2": -0.31, "r²SCAN+rVV10": -0.45, "optB88-vdW": -0.19, "RPBE": -0.13, "range": "0.32 eV, 119% of their mean size (0.26 eV without RPBE)", "signs": "agree"}, "rates": {"about": "By transition-state theory, at kT/h over the highest in free energy of the top and the two sides, with no tunnelling, diffusion or count of equivalent paths. Where two fragments meet, a constant is per site, and is to be multiplied by both coverages. The adsorbate's atoms vibrate harmonically on a rigid slab, with imaginary modes and those under 50 cm⁻¹ raised to that, which understates the entropy of what is loosely bound.", "°C": [200, 300, 400], "forward": {"rev-vdW-DF2_zero_point_change_to_the_top_eV": -0.13, "rev-vdW-DF2_prefactor_over_the_top_at_300_°C_per_s": "1.0e+13", "log10_rate_constant_per_s": {"rev-vdW-DF2": [7.7, 8.7, 9.4], "r²SCAN+rVV10": [8.3, 9.2, 9.8], "optB88-vdW": [6.5, 7.7, 8.6], "RPBE": [5.9, 7.2, 8.1], "range": [2.4, 2.0, 1.7], "range_without_RPBE": [1.8, 1.5, 1.2]}}, "backward": {"rev-vdW-DF2_zero_point_change_to_the_top_eV": -0.01, "rev-vdW-DF2_prefactor_over_the_top_at_300_°C_per_s": "1.4e+13", "log10_rate_constant_per_s": {"rev-vdW-DF2": [3.3, 5.1, 6.3], "r²SCAN+rVV10": [2.4, 4.3, 5.7], "optB88-vdW": [3.4, 5.2, 6.4], "RPBE": [3.3, 5.1, 6.3], "range": [1.0, 0.9, 0.7], "range_without_RPBE": [1.0, 0.9, 0.7]}}}, "in_rev-vdW-DF2": {"apart": {"CH2C(O)CHCHCHCH*": "C to 2 Ir; C to 1 Ir (×4); O to 1 Ir", "CHCHCHCHC(CH)O*": "C to 2 Ir (×2); C to 1 Ir (×3); O to 1 Ir", "H*": "H to 2 Ir"}, "along_the_path": {"before": {"eV_against_the_top_on_the_structures_mesh": -0.06, "parting_C10–H11_Å": 1.19, "bonded": "C to 2 Ir (×2); C to 1 Ir (×2); H to 1 Ir; O to 1 Ir"}, "top": {"eV_against_the_top_on_the_structures_mesh": 0.0, "parting_C10–H11_Å": 1.43, "bonded": "C to 2 Ir (×2); C to 1 Ir (×2); H to 1 Ir; O to 1 Ir"}, "after": {"eV_against_the_top_on_the_structures_mesh": -0.61, "parting_C10–H11_Å": 2.5, "bonded": "C to 2 Ir (×2); C to 1 Ir (×3); H to 1 Ir; O to 1 Ir"}}, "at_the_top": {"bonds_to_the_slab_Å": {"C1–Ir(s)": [2.0, 2.22], "C3–Ir(s)": [2.2], "C7–Ir(s)": [2.21], "C10–Ir(s)": [2.13, 2.16], "H11–Ir(s)": [1.69], "O13–Ir(s)": [2.14]}, "own_bonds_Å": {"C1–C3": 1.43, "C3–C5": 1.45, "C5–C7": 1.44, "C7–C9": 1.47, "C9–C10": 1.47, "C9–O13": 1.28}, "bader_charge_e": -0.66, "bader_charges_e": {"C1": -0.26, "C3": -0.08, "C5": -0.05, "C7": -0.09, "C9": 0.78, "C10": -0.23, "O13": -1.06}, "work_function_eV": {"clean": 5.53, "with_it": 4.75}, "d_band_centre_of_the_bonded_atoms_when_clean_eV": -2.02, "largest_move_of_a_slab_atom_Å": 0.13, "wavenumbers_cm-1": "751i 119 163 197 243 253 275 302 383 450 472 477 512 570 645 672 709 777 840 863 879 895 961 976 1077 1126 1179 1206 1239 1264 1371 1382 1418 1826 3004 3004 3026 3037 3045", "structure_Å": "C1 0.00 0.00 1.62; H2 0.66 0.73 2.11; C3 -1.34 -0.07 2.11; H4 -1.67 0.64 2.88; C5 -2.30 -1.10 1.75; H6 -3.34 -0.83 1.95; C7 -2.00 -2.48 1.48; H8 -1.05 -2.88 1.86; C9 -3.05 -3.49 1.32; C10 -4.39 -3.08 0.87; H11 -5.27 -3.95 1.58; H12 -4.77 -2.15 1.32; O13 -2.75 -4.73 1.47; Ir(s) -1.41 0.76 0.08; Ir(s) 0.77 -1.04 0.09; Ir(s) -1.70 -1.89 -0.63; Ir(s) -4.19 -2.69 -1.25; Ir(s) -5.73 -4.53 0.06; Ir(s) -3.49 -6.17 0.06"}}, "run_times": ["a search for a fragment's poses with the learned potential PET-MAD (85 atoms): 856 s on 16 vCPUs (Intel Xeon).", "a search for a step's saddles with the learned potential PET-MAD (85 atoms): 1,183 s on 16 vCPUs (Intel Xeon).", "rev-vdW-DF2 search for a saddle and its ends in our DFT code, with the learned potential PET-MAD choosing the steps (85 atoms): 886 s on 16 vCPUs (Intel Xeon).", "rev-vdW-DF2 relaxation of a slab in our DFT code (72 atoms): 37 s on 16 vCPUs (AMD EPYC).", "rev-vdW-DF2 single point on a slab in our DFT code, with a search for lower electronic states, 3 runs (72 to 85 atoms): 23 to 586 s each on 16 vCPUs (AMD EPYC).", "r²SCAN+rVV10 single point on a slab in our DFT code, with a search for lower electronic states, 2 runs (72 to 85 atoms): 120 to 704 s each on 16 vCPUs (AMD EPYC, Intel Xeon).", "optB88-vdW single point on a slab in our DFT code, with a search for lower electronic states, 2 runs (72 to 85 atoms): 48 to 73 s each on 16 vCPUs (AMD EPYC).", "RPBE single point on a slab in our DFT code, with a search for lower electronic states, 2 runs (72 to 85 atoms): 37 to 43 s each on 16 vCPUs (AMD EPYC).", "searches for saddles and their ends with a learned potential, and not DFT (85 atoms): 27 s on one shared H100.", "rev-vdW-DF2 force constants of an adsorbate by finite differences in our DFT code, 3 runs (85 atoms): 747 to 836 s each on 16 vCPUs (AMD EPYC, Intel Xeon)."]}